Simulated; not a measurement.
{"formula": "BaAgAuF6", "space_group": "C2", "property": "Raman spectrum", "method": {"name": "harmonic modes at Γ, from force constants, Born charges and Raman tensors by perturbation theory in r²SCAN, with Placzek's formula for a powder's areas at 532 nm and 300 K, off resonance", "program": "The DFT code, with our own scripts for the modes, their symmetries and their areas", "known_error": "In our tests on 40 insulators, half of 110 measured Raman lines were met within 1.4%, and nine in ten within 7%; the line of largest area was the one that is measured strongest in 8 of 10 crystals (whose spectra we took from memory), and no efficiency was set against a measured one."}, "notes": ["Strongest means of largest area. Widths aren't calculated, and a narrow line may stand taller.", "Only a few kinds of bond are examined in naming a mode's motion, so it may also stretch others.", "Stability away from Γ wasn't calculated.", "The values leave out spin–orbit coupling.", "The remaining notes are on the crystal's structure and ground state.", "r²SCAN puts Cu's and Ag's filled d levels too high, so such a compound's gap is typically 1 to 2 eV too narrow, and can close."], "caution": "Some of these results are doubtful; see the notes after them.", "structure": {"cell": {"a": 8.049, "b": 5.783, "c": 7.74, "beta": 120.33}, "sites": [["Ag", "2a", 0, 0, 0], ["Ba", "2b", 0, 0.7014, 0.5], ["Au", "2a", 0, 0.5026, 0], ["F", "4c", 0.134, 0.9891, 0.3207], ["F", "4c", 0.1599, 0.5063, 0.8777], ["F", "4c", 0.2217, 0.5043, 0.2668]], "relaxed_in": "r²SCAN", "starting_structure": "a calculated one from the Alexandria database"}, "values": {"lines_allowed_by_symmetry": 24, "strongest_line_cm-1": 63, "strongest_line_percent_of_area": 32, "strongest_line_efficiency_1e-9_per_cm_per_sr": 100000, "total_efficiency_1e-9_per_cm_per_sr": 320000, "lines": [{"frequency_cm-1": 55, "symmetry": "B", "area_percent_of_strongest": 2, "kinetic_energy_and_motion": "Ba 56%, F 21%"}, {"frequency_cm-1": 58, "symmetry": "B", "area_percent_of_strongest": 11, "kinetic_energy_and_motion": "F 39%, Au 25%, Ag 24%"}, {"frequency_cm-1": 63, "symmetry": "A", "area_percent_of_strongest": 100, "kinetic_energy_and_motion": "F 64%, Ba 26%"}, {"frequency_cm-1": 76, "symmetry": "A", "area_percent_of_strongest": 30, "kinetic_energy_and_motion": "F 40%, Ba 39%"}, {"frequency_cm-1": 77, "symmetry": "B", "area_percent_of_strongest": 4, "kinetic_energy_and_motion": "F 57%, Ag 26%, Ba 16%"}, {"frequency_cm-1": 80, "symmetry": "B", "area_percent_of_strongest": "<1", "kinetic_energy_and_motion": "F 86%"}, {"frequency_cm-1": 117, "symmetry": "B", "area_percent_of_strongest": "<1", "kinetic_energy_and_motion": "Ag 59%, Au 24%, F 17%"}, {"frequency_cm-1": 121, "symmetry": "A", "area_percent_of_strongest": "<1", "kinetic_energy_and_motion": "Ag 56%, Au 23%, F 21%"}, {"frequency_cm-1": 135, "symmetry": "A", "area_percent_of_strongest": "<1", "kinetic_energy_and_motion": "F 85%"}, {"frequency_cm-1": 138, "symmetry": "B", "area_percent_of_strongest": "<1", "kinetic_energy_and_motion": "Ba 54%, F 33%"}, {"frequency_cm-1": 155, "symmetry": "A", "area_percent_of_strongest": "<1", "kinetic_energy_and_motion": "F 94%"}, {"frequency_cm-1": 164, "symmetry": "B", "area_percent_of_strongest": "<1", "kinetic_energy_and_motion": "F 88%"}, {"frequency_cm-1": 174, "symmetry": "B", "area_percent_of_strongest": "<1", "kinetic_energy_and_motion": "F 94%"}, {"frequency_cm-1": 190, "symmetry": "A", "area_percent_of_strongest": 5, "kinetic_energy_and_motion": "F 87%"}, {"frequency_cm-1": 218, "symmetry": "A", "area_percent_of_strongest": 12, "kinetic_energy_and_motion": "F 100%"}, {"frequency_cm-1": 228, "symmetry": "B", "area_percent_of_strongest": "<1", "kinetic_energy_and_motion": "F 89%"}, {"frequency_cm-1": 243, "symmetry": "A", "area_percent_of_strongest": "<1", "kinetic_energy_and_motion": "F 89%"}, {"frequency_cm-1": 263, "symmetry": "B", "area_percent_of_strongest": "<1", "kinetic_energy_and_motion": "F 88%"}, {"frequency_cm-1": 315, "symmetry": "A", "area_percent_of_strongest": 38, "kinetic_energy_and_motion": "F 100%"}, {"frequency_cm-1": 365, "symmetry": "B", "area_percent_of_strongest": "<1", "kinetic_energy_and_motion": "F 78%, Ag 21%"}, {"frequency_cm-1": 495, "symmetry": "A", "area_percent_of_strongest": 78, "kinetic_energy_and_motion": "F 100%; stretches Au–F"}, {"frequency_cm-1": 558, "symmetry": "A", "area_percent_of_strongest": 32, "kinetic_energy_and_motion": "F 100%; stretches Au–F"}, {"frequency_cm-1": 582, "symmetry": "B", "area_percent_of_strongest": "<1", "kinetic_energy_and_motion": "F 85%, Au 15%; stretches Au–F"}, {"frequency_cm-1": 600, "symmetry": "B", "area_percent_of_strongest": "<1", "kinetic_energy_and_motion": "F 84%, Au 16%; stretches Au–F"}], "optical_modes_by_where_symmetry_allows_them": {"Raman and infrared": "11A + 13B"}, "mean_electronic_permittivity": 4.11}, "ground_state": {"method": "r²SCAN", "program": "dft", "energy_above_hull_meV_per_atom": 73, "magnetic_order": "none"}, "notes_on_the_results": {"notes": ["The line at 495 cm⁻¹ is 78% as strong as the strongest, so the calculation's error could make them change places.", "In the vibration at 63 cm⁻¹, with the largest move of an atom taken as 0.1 Å, the first-order changes of length include 0.00 to +0.05 Å for Ag–F (2.15 to 2.40 Å long, and changing most at 2.40) and −0.04 to 0.00 Å for Ba–F (2.69 to 2.83 Å long, and changing most at 2.69).", "For the three strongest lines, the sites with at least 15% of the kinetic energy are: F3 (38%), Ba (26%) and F2 (21%) in the A line at 63 cm⁻¹; F2 (99%) in the A line at 495 cm⁻¹; F1 (94%) in the A line at 315 cm⁻¹. An element's sites are numbered in the structure's order.", "With a least direct gap of only 0.85 eV in r²SCAN, the Raman strengths are rough, and in our test a gap of 1.2 eV gave ZnO the wrong strongest line. They grow fast as a gap narrows, so any error in the gap shows in them, and a laser of 2.33 eV that is near the real gap, or above it, gives other strengths, by resonance.", "Polar modes are given at their transverse frequencies, with only the Raman area that is scattered within about 15 cm⁻¹ of those. Their longitudinal and oblique waves scatter at other frequencies, up to 624 cm⁻¹, and are left out of the lines, the total and the shares.", "The remaining notes are on the crystal's structure and ground state.", "The crystal's relaxation began in space group P1 with 9 atoms in the primitive cell, and ended within 0.03 Å of the higher symmetry of space group C2."]}, "run_times": {"this_property": ["r²SCAN DFPT Γ-point phonons, permittivity and Born charges with their ground state (9 atoms, 196 k-points, further k-points of its own for the field's response): 73 s on 16 vCPUs (AMD EPYC).", "r²SCAN DFPT Raman tensors and χ⁽²⁾ with their ground state (9 atoms, 100 k-points, further k-points of its own for the field's response): 3.1 min on 16 vCPUs (AMD EPYC).", "Together these used 70 vCPU-minutes."]}}